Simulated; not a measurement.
{"material": "HfO2 with Gd on 6.25% of the cation sites and compensating vacancies on 1.56% of the O sites, as a (001) film at -2% biaxial strain", "series": ["Fluorite oxides with 2 Gd on cation sites and 1 anion vacancy, in a cell of 32 formula units, as a (001) film at -2% strain: the host changes", "HfO2 with 2 X on cation sites and 1 anion vacancy, in a cell of 32 formula units, as a (001) film at -2% strain: the element X changes", "HfO2 with 2 Gd on cation sites and 1 anion vacancy, in a cell of 32 formula units, as a (001) film: the strain changes", "HfO2 with 2n Gd on cation sites and n anion vacancies, in a cell of 32 formula units, as a (001) film at -2% strain: the number n changes"], "method": "Plane-wave PAW DFT in our DFT code, with static nuclei, in a neutral periodic cell of 32 formula units, Hf30Gd2O63. Structures were searched with the learned potential PET-MAD, which also proposed the steps, and relaxed on r²SCAN+rVV10's forces at the k-point (¼, ¼, ¼). Values in r²SCAN, PBEsol and LDA are each relaxed again in that functional, on its own lattice, and HSE06's are single points on the r²SCAN+rVV10 structures. Energies, gaps and charges are taken on four k-points that include Γ, after a search for lower electronic states, which also tries spin in the main method, and in the others if the gap is narrow. A gap is between the last filled and the first empty level there, a defect's included. The smooth cutoff is centred at 570 eV, or 510 eV in HSE06. The film is a bulk cell with no surfaces, whose plane is held at this strain from the same composition's stress-free polar phase (positive is tensile). It can stretch and shear out of that plane. The polar phase's long axis is a, its polar and spacer layers alternate along b, and its polar axis is c. Space groups are those of the pure oxides. Each phase was tested for a plateau by relaxing its atoms further, towards 0.001 eV/Å, and then its cell if they moved, and any fall of over 0.5 meV per formula unit was kept. The cations are in one fixed quasi-random arrangement. The 4f shell of Gd is held in the core. Coordinations are Hoppe's effective ones, with their weighted bond lengths. PET-MAD tried each compensating vacancy or guest anion on each site in turn, separately in each stress-free phase. The search for the tetragonal phase leans against forms in which Hf and Zr lose their eighth bond, and of two searches for a sevenfold phase, one that keeps it whole is preferred to one that half collapses. Each rival phase is clamped to the same plane, in the lowest of the orientations that fit it best. The polar phase has the film's named orientation, and is listed again in its own lowest one, which is the fair match for its rivals. Lattices are in the first one's axes. The orientations that are tried follow the pure phase's shape and symmetry, so with dopants or vacancies an untried one can lie lower. The other methods keep the main one's orientations, which needn't be their lowest, as the functionals differ in how far they favour a denser one. A phase that wasn't found may last in an orientation that fits less well. Two cells' levels are lined up by the mean electrostatic potential at their O atoms. There is no vibrational, surface or interface energy.", "known_errors": ["The checks against measurements give mean differences, for r²SCAN+rVV10 unless another method is named. Our marks were set beforehand. A value's is in brackets, and changes between compositions or stresses have to be within 50% of their size, with 80% going the right way.", "The polar phase's lattice constants, against measured ones of HfO2 with Ce, Y or Zr and of ZrO2: 0.6% off on 16 values (mark 1%). This met our marks.", "The HSE06 gap, against a film of Hf0.5Zr0.5O2: 6% too high on 1 value (mark 10%). This met our marks.", "The tetragonal phase's energy over the monoclinic's at 0 K, against the heats of that change in hot HfO2 and ZrO2: 28% too high on 2 values (mark 30%); the change is 98% off. This missed our marks.", "Whether the dopants with which one lab found a high remanent polarisation (Y, La, Sr, Ba, Nd, Sm and Er) favour polar over monoclinic HfO2, at 6.25%, more than those with a low one (Al, Ga, In, Mg, Co and Ni): 42 of 42 pairs go the right way. This met our marks. The order within either group wasn't tested.", "Which way HfO2's phases move with more Y, Sr, Ba, Mg or Ce, against experiment: 5 of 6 go the right way. This met our marks. The wrong one is Mg's.", "Other dopants weren't checked, nor the effects of vacancies or strain.", "VASP's r²SCAN+rVV10 differs by 6% on 23 energies (of 36 meV per formula unit on average).", "In undoped crystals, on 33 energies (of 47 meV per formula unit on average), the differences from the RPA are 6% for r²SCAN+rVV10, 33% for r²SCAN, 13% for PBEsol, 35% for LDA and 50% for HSE06.", "A doped cell's stress-free phases are searched twice, the second time harder. So a lower form may remain.", "Another quasi-random arrangement of the dopants changed 84 energies between phases by 24% on average, and 28 meV per formula unit at most."], "doubts": ["Some of these results are doubtful; see the notes after them."], "energy_over_the_polar_phase_meV_per_formula_unit": {"monoclinic (P2₁/c)": {"r²SCAN+rVV10": -12.0, "r²SCAN": -29.8, "PBEsol": -29.4, "LDA": -16.3, "HSE06": -35.4, "methods_agree_on_the_sign": "yes"}, "antipolar orthorhombic (Pbca)": {"r²SCAN+rVV10": -42.9, "r²SCAN": -39.1, "PBEsol": -37.9, "LDA": -39.3, "HSE06": -47.9, "methods_agree_on_the_sign": "yes"}, "tetragonal (P4₂/nmc)": {"r²SCAN+rVV10": 34.5, "r²SCAN": 39.5, "PBEsol": 29.3, "LDA": 15.9, "HSE06": 27.2, "methods_agree_on_the_sign": "yes"}, "non-polar orthorhombic (Pbcn)": {"r²SCAN+rVV10": 53.1, "r²SCAN": 13.8, "PBEsol": 51.0, "HSE06": -11.0, "methods_agree_on_the_sign": "no among these, but there is no value in LDA"}, "best-oriented polar": {"r²SCAN+rVV10": -24.3, "r²SCAN": -23.3, "PBEsol": -23.3, "LDA": -24.7, "HSE06": -33.9, "methods_agree_on_the_sign": "yes"}}, "lowest_of_these": {"r²SCAN+rVV10": "antipolar", "r²SCAN": "antipolar", "PBEsol": "antipolar", "LDA": "antipolar", "HSE06": "antipolar"}, "changes": {"from": "HfO2 with Gd on 6.25% of the cation sites and compensating vacancies on 1.56% of the O sites, as a (001) film at 0% biaxial strain", "the monoclinic (P2₁/c) phase's energy over that of the polar phase in the film's named orientation, in meV per formula unit": {"r²SCAN+rVV10": 8.1, "r²SCAN": 6.4, "PBEsol": 8.3, "LDA": 9.9, "HSE06": 7.0, "methods_agree_on_the_sign": "yes"}, "the antipolar orthorhombic (Pbca) phase's energy over that of the polar phase in the film's named orientation, in meV per formula unit": {"r²SCAN+rVV10": -27.4, "r²SCAN": -26.3, "PBEsol": -26.3, "LDA": -28.0, "HSE06": -36.3, "methods_agree_on_the_sign": "yes"}, "the tetragonal (P4₂/nmc) phase's energy over that of the polar phase in the film's named orientation, in meV per formula unit": {"r²SCAN": 0.2, "methods_agree_on_the_sign": "too close to tell", "note": "In the other case the tetragonal cell has lost many of its eighth bonds."}, "the best-oriented polar phase's energy over that of the polar phase in the film's named orientation, in meV per formula unit": {"r²SCAN+rVV10": -24.3, "r²SCAN": -23.3, "PBEsol": -23.3, "LDA": -24.7, "HSE06": -33.9, "methods_agree_on_the_sign": "yes"}, "the polar phase's gap, in eV": {"r²SCAN+rVV10": -0.01, "r²SCAN": -0.01, "PBEsol": -0.03, "LDA": -0.03, "HSE06": -0.02, "methods_agree_on_the_sign": "too close to tell"}, "the polar phase's last filled and first empty levels, in eV": {"HSE06": [0.07, 0.05]}}, "phases": {"polar orthorhombic (Pca2₁)": {"search": "PET-MAD relaxed 17 starts, of which 17 kept this phase, and r²SCAN+rVV10 refined 1.", "r²SCAN+rVV10": {"a_b_c_A": [5.146, 4.936, 5.146], "angles_deg": [89.7, 90.0, 90.0], "volume_per_cation_site_A3": 32.67, "by_element": {"Gd": {"coordination": 6.4, "bond_A": 2.275, "bader_charge_e": 2.19}, "Hf": {"coordination": 6.7, "bond_A": 2.114, "bader_charge_e": 2.72}, "O": {"coordination": 3.4, "bond_A": 2.117, "bader_charge_e": -1.36}}, "mean_anion_shifts_from_fluorite_A": {"tetragonal_along_a": 0.333, "polar_along_c": 0.286, "antipolar_along_c": 0.287}, "mean_stress_in_the_plane_GPa": -9.9, "rms_shift_from_the_pure_phase_A": 0.11}, "r²SCAN": {"a_b_c_A": [5.162, 4.948, 5.159], "angles_deg": [89.6, 89.9, 90.0]}, "PBEsol": {"a_b_c_A": [5.142, 4.935, 5.145], "angles_deg": [89.6, 89.9, 90.0]}, "LDA": {"a_b_c_A": [5.095, 4.896, 5.103], "angles_deg": [89.6, 89.9, 90.0]}, "gap_eV": {"r²SCAN+rVV10": 3.79, "r²SCAN": 3.87, "PBEsol": 3.37, "LDA": 3.33, "HSE06": 4.89}, "lowest_sites_found": [{"what": "anion vacancy", "bonded_sites": ["Gd", "Hf", "Hf"], "nearest_dopant_A": 2.0}]}, "monoclinic (P2₁/c)": {"search": "PET-MAD relaxed 20 starts, of which 20 kept this phase, and r²SCAN+rVV10 refined 4.", "r²SCAN+rVV10": {"a_b_c_A": [5.146, 4.936, 5.372], "angles_deg": [97.9, 90.1, 90.0], "volume_per_cation_site_A3": 33.79, "by_element": {"Gd": {"coordination": 6.7, "bond_A": 2.267, "bader_charge_e": 2.19}, "Hf": {"coordination": 6.5, "bond_A": 2.104, "bader_charge_e": 2.71}, "O": {"coordination": 3.4, "bond_A": 2.11, "bader_charge_e": -1.36}}, "mean_stress_in_the_plane_GPa": -10.1}, "r²SCAN": {"a_b_c_A": [5.162, 4.948, 5.401], "angles_deg": [98.0, 90.1, 90.0]}, "PBEsol": {"a_b_c_A": [5.142, 4.935, 5.382], "angles_deg": [98.2, 90.1, 90.0]}, "LDA": {"a_b_c_A": [5.095, 4.896, 5.33], "angles_deg": [98.2, 90.0, 90.0]}, "gap_eV": {"r²SCAN+rVV10": 4.26, "r²SCAN": 4.34, "PBEsol": 3.8, "LDA": 3.73, "HSE06": 5.41}, "last_filled_and_first_empty_levels'_shifts_from_the_polar_phase_eV": {"HSE06": [-0.08, 0.43]}, "lowest_sites_found": [{"what": "anion vacancy", "bonded_sites": ["Hf", "Hf", "Hf"], "nearest_dopant_A": 3.4}]}, "antipolar orthorhombic (Pbca)": {"search": "PET-MAD relaxed 19 starts, of which 19 kept this phase, and r²SCAN+rVV10 refined 1.", "r²SCAN+rVV10": {"a_b_c_A": [5.146, 4.936, 5.254], "angles_deg": [90.0, 90.4, 90.0], "volume_per_cation_site_A3": 33.36, "by_element": {"Gd": {"coordination": 6.9, "bond_A": 2.315, "bader_charge_e": 2.21}, "Hf": {"coordination": 6.6, "bond_A": 2.127, "bader_charge_e": 2.72}, "O": {"coordination": 3.4, "bond_A": 2.131, "bader_charge_e": -1.37}}, "mean_stress_in_the_plane_GPa": -0.4}, "r²SCAN": {"a_b_c_A": [5.162, 4.948, 5.265], "angles_deg": [90.0, 90.4, 90.0]}, "PBEsol": {"a_b_c_A": [5.142, 4.935, 5.251], "angles_deg": [90.0, 90.4, 90.0]}, "LDA": {"a_b_c_A": [5.095, 4.896, 5.208], "angles_deg": [90.0, 90.4, 90.0]}, "gap_eV": {"r²SCAN+rVV10": 4.43, "r²SCAN": 4.5, "PBEsol": 3.92, "LDA": 3.88, "HSE06": 5.54}, "last_filled_and_first_empty_levels'_shifts_from_the_polar_phase_eV": {"HSE06": [-0.14, 0.5]}, "lowest_sites_found": [{"what": "anion vacancy", "bonded_sites": ["Hf", "Hf", "Hf", "Hf"], "nearest_dopant_A": 4.1}]}, "tetragonal (P4₂/nmc)": {"search": "PET-MAD relaxed 19 starts, of which 18 kept this phase, and r²SCAN+rVV10 refined 3.", "r²SCAN+rVV10": {"a_b_c_A": [5.146, 4.936, 5.124], "angles_deg": [90.6, 89.9, 90.0], "volume_per_cation_site_A3": 32.54, "by_element": {"Gd": {"coordination": 7.9, "bond_A": 2.329, "bader_charge_e": 2.22}, "Hf": {"bond_A": 2.131, "bader_charge_e": 2.73}, "O": {"coordination": 3.5, "bond_A": 2.142, "bader_charge_e": -1.37}}, "mean_stress_in_the_plane_GPa": -7.5, "rms_shift_from_the_pure_phase_A": 0.15, "share_of_Hf_and_Zr_with_eight_bonds_of_those_that_vacancies_allow": 0.99}, "r²SCAN": {"a_b_c_A": [5.162, 4.948, 5.138], "angles_deg": [90.7, 89.8, 90.0]}, "PBEsol": {"a_b_c_A": [5.142, 4.935, 5.12], "angles_deg": [90.6, 89.9, 90.0]}, "LDA": {"a_b_c_A": [5.095, 4.896, 5.075], "angles_deg": [90.5, 89.9, 90.0]}, "gap_eV": {"r²SCAN+rVV10": 4.8, "r²SCAN": 4.86, "PBEsol": 4.21, "LDA": 4.14, "HSE06": 5.98}, "last_filled_and_first_empty_levels'_shifts_from_the_polar_phase_eV": {"HSE06": [-0.05, 1.03]}, "lowest_sites_found": [{"what": "anion vacancy", "bonded_sites": ["Hf", "Hf", "Hf", "Hf"], "nearest_dopant_A": 4.0}]}, "non-polar orthorhombic (Pbcn)": {"search": "PET-MAD relaxed 17 starts, of which 17 kept this phase, and r²SCAN+rVV10 refined 1.", "r²SCAN+rVV10": {"a_b_c_A": [5.146, 4.936, 5.67], "angles_deg": [90.1, 89.8, 90.0], "volume_per_cation_site_A3": 36.0, "by_element": {"Gd": {"coordination": 5.7, "bond_A": 2.273, "bader_charge_e": 2.21}, "Hf": {"coordination": 5.7, "bond_A": 2.072, "bader_charge_e": 2.73}, "O": {"coordination": 2.9, "bond_A": 2.078, "bader_charge_e": -1.37}}, "mean_stress_in_the_plane_GPa": -3.2}, "r²SCAN": {"a_b_c_A": [5.162, 4.948, 5.732], "angles_deg": [90.1, 90.1, 90.0]}, "PBEsol": {"a_b_c_A": [5.142, 4.935, 5.687], "angles_deg": [90.1, 89.7, 90.0]}, "gap_eV": {"r²SCAN+rVV10": 3.83, "r²SCAN": 3.83, "PBEsol": 3.48, "HSE06": 4.94}, "last_filled_and_first_empty_levels'_shifts_from_the_polar_phase_eV": {"HSE06": [-0.31, -0.27]}, "lowest_sites_found": [{"what": "anion vacancy", "bonded_sites": ["Gd", "Hf", "Hf"], "nearest_dopant_A": 2.0}]}, "best-oriented polar": {"search": "PET-MAD relaxed 18 starts, of which 18 kept this phase, and r²SCAN+rVV10 refined 1.", "r²SCAN+rVV10": {"a_b_c_A": [5.146, 4.936, 5.272], "angles_deg": [90.1, 89.9, 90.0], "volume_per_cation_site_A3": 33.47, "by_element": {"Gd": {"coordination": 6.3, "bond_A": 2.288, "bader_charge_e": 2.19}, "Hf": {"coordination": 6.6, "bond_A": 2.127, "bader_charge_e": 2.73}, "O": {"coordination": 3.4, "bond_A": 2.131, "bader_charge_e": -1.37}}, "mean_stress_in_the_plane_GPa": -1.0}, "r²SCAN": {"a_b_c_A": [5.162, 4.948, 5.288], "angles_deg": [90.1, 89.9, 90.0]}, "PBEsol": {"a_b_c_A": [5.142, 4.935, 5.268], "angles_deg": [90.1, 89.9, 90.0]}, "LDA": {"a_b_c_A": [5.095, 4.896, 5.221], "angles_deg": [90.1, 89.9, 90.0]}, "gap_eV": {"r²SCAN+rVV10": 3.85, "r²SCAN": 3.93, "PBEsol": 3.44, "LDA": 3.4, "HSE06": 4.95}, "last_filled_and_first_empty_levels'_shifts_from_the_polar_phase_eV": {"HSE06": [-0.08, -0.03]}}}, "r²SCAN+rVV10_structure_of_the_polar_phase": {"cell_A": [[10.292, 0.0, 0.0], [0.0, 9.871, 0.0], [0.009, 0.06, 10.291]], "fractional_positions": {"Gd": "0.0114 0.0036 0.0047; 0.2394 0.5040 0.2558", "Hf": "0.0163 0.0102 0.4987; 0.9804 0.2445 0.2516; 0.9804 0.2410 0.7505; 0.0158 0.5111 0.0005; 0.0152 0.5119 0.5029; 0.9849 0.7400 0.2503; 0.9813 0.7382 0.7478; 0.2357 0.0162 0.2546; 0.2313 0.0066 0.7461; 0.2612 0.2320 0.9825; 0.2655 0.2394 0.5046; 0.2323 0.5101 0.7492; 0.2666 0.7408 0.9970; 0.2660 0.7441 0.5012; 0.5165 0.0087 0.0031; 0.5181 0.0073 0.5034; 0.5017 0.2356 0.2587; 0.4850 0.2401 0.7519; 0.5141 0.5116 0.9957; 0.5137 0.5136 0.4966; 0.4826 0.7452 0.2478; 0.4827 0.7407 0.7490; 0.7397 0.0079 0.2504; 0.7335 0.0088 0.7516; 0.7657 0.2433 0.0004; 0.7684 0.2420 0.5027; 0.7303 0.5137 0.2490; 0.7307 0.5096 0.7472; 0.7670 0.7369 0.9951; 0.7664 0.7415 0.4994", "O": "0.1419 0.1606 0.1304; 0.1206 0.1551 0.3763; 0.1277 0.1479 0.6234; 0.1236 0.1516 0.8660; 0.0594 0.4117 0.1800; 0.1804 0.4127 0.4548; 0.0608 0.4162 0.6917; 0.1902 0.4158 0.9451; 0.1250 0.6596 0.1207; 0.1186 0.6500 0.3778; 0.1306 0.6480 0.6248; 0.1190 0.6439 0.8721; 0.0681 0.9189 0.2086; 0.1903 0.9211 0.4395; 0.0638 0.9109 0.6796; 0.1918 0.9074 0.9207; 0.3826 0.1380 0.1278; 0.3749 0.1082 0.3765; 0.3825 0.1053 0.6250; 0.3707 0.0969 0.8733; 0.4170 0.3535 0.4060; 0.3135 0.3351 0.6868; 0.4307 0.3393 0.9313; 0.3845 0.6113 0.1204; 0.3742 0.6177 0.3802; 0.3787 0.6016 0.6252; 0.3688 0.6038 0.8722; 0.3205 0.8533 0.1717; 0.4342 0.8456 0.4280; 0.3177 0.8385 0.6788; 0.4402 0.8369 0.9308; 0.6354 0.1457 0.1277; 0.6241 0.1450 0.3806; 0.6321 0.1477 0.6282; 0.6151 0.1467 0.8791; 0.5471 0.4130 0.1775; 0.6745 0.4070 0.4254; 0.5626 0.4101 0.6752; 0.6805 0.4112 0.9282; 0.6299 0.6479 0.1240; 0.6187 0.6496 0.3734; 0.6277 0.6470 0.6218; 0.6197 0.6475 0.8716; 0.5664 0.9179 0.1853; 0.6859 0.9118 0.4312; 0.5649 0.9121 0.6819; 0.6843 0.9140 0.9350; 0.8770 0.1145 0.1337; 0.8697 0.1042 0.3788; 0.8807 0.1027 0.6252; 0.8606 0.1116 0.8712; 0.8069 0.3433 0.1835; 0.9310 0.3423 0.4321; 0.8138 0.3400 0.6795; 0.9366 0.3366 0.9354; 0.8779 0.6036 0.1233; 0.8666 0.6036 0.3725; 0.8773 0.6028 0.6235; 0.8672 0.5940 0.8719; 0.8216 0.8435 0.1722; 0.9351 0.8369 0.4343; 0.8123 0.8376 0.6800; 0.9289 0.8255 0.9200"}}, "notes_on_the_results": {"doubts": ["In LDA, the Pbcn phase relaxed to a structure nearer to the polar phase. It ended 0.10 Å rms from the pure polar phase, with 0 atoms over 0.7 Å from its sites, and 6% of the way to another variant of it."]}, "run_times": ["one phase's search with PET-MAD, and its r²SCAN+rVV10 relaxations in our DFT code, 5 runs (95 atoms): 980 to 1,539 s each on 4 vCPUs (AMD EPYC).", "one phase's search with PET-MAD, and its r²SCAN+rVV10 relaxations in our DFT code, 5 runs (95 atoms): 1,012 to 1,769 s each on 8 vCPUs (AMD EPYC).", "tighter r²SCAN+rVV10 relaxations of the phases in our DFT code, 7 runs (95 atoms): 62 to 114 s each on 8 vCPUs (AMD EPYC, AMD EPYC 9755).", "one phase's r²SCAN+rVV10 relaxations in our DFT code as a clamped film, with starts and steps from PET-MAD, 6 runs (95 atoms): 196 to 1,243 s each on 8 vCPUs (AMD EPYC 9755, Intel Xeon).", "r²SCAN+rVV10 single points in our DFT code, with a search for lower electronic states and Bader charges (95 atoms): 2,432 s on 8 vCPUs (AMD EPYC 9755).", "the phases, bands and saddle relaxed again in r²SCAN, in our DFT code, with steps from PET-MAD (95 atoms): 4,619 s on 8 vCPUs (Intel Xeon 6975P-C).", "tighter r²SCAN relaxations of the phases in our DFT code (95 atoms): 392 s on 8 vCPUs (AMD EPYC 9755).", "r²SCAN single points in our DFT code, with a search for lower electronic states (95 atoms): 1,283 s on 8 vCPUs (AMD EPYC 9755).", "the phases, bands and saddle relaxed again in PBEsol, in our DFT code, with steps from PET-MAD (95 atoms): 1,989 s on 8 vCPUs (AMD EPYC 9755).", "tighter PBEsol relaxations of the phases in our DFT code (95 atoms): 285 s on 8 vCPUs (AMD EPYC 9755).", "PBEsol single points in our DFT code, with a search for lower electronic states (95 atoms): 779 s on 8 vCPUs (AMD EPYC 9755).", "the phases, bands and saddle relaxed again in LDA, in our DFT code, with steps from PET-MAD (95 atoms): 2,333 s on 8 vCPUs (AMD EPYC 9755).", "tighter LDA relaxations of the phases in our DFT code (95 atoms): 235 s on 8 vCPUs (AMD EPYC 9755).", "LDA single points in our DFT code, with a search for lower electronic states (95 atoms): 785 s on 8 vCPUs (AMD EPYC 9755).", "HSE06 single points in our DFT code, with a search for lower electronic states (95 atoms): 93 s on one H100."]}